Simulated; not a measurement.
{"formula": "PdAu6In2", "space_group": "C2/m", "property": "relaxed structure and formation energy", "method": {"name": "r²SCAN", "program": "dft", "known_error": "On alloys and other crystals with few anions or none in our tests, it missed measured formation enthalpies by 0.05 eV per atom and volumes by 1.5% on average. Its competing phases and elements may have used any of our builds. Put on one zero, their energies agreed within 0.13 meV per atom in nine of ten, but about one magnetic run in fifty ended in another state."}, "notes": ["A learned potential took the relaxation's first steps, and DFT finished it. No distortion of lower symmetry was looked for, except any that an order of spins or orbitals brings, so the crystal may be unstable against one.", "The values with spin–orbit coupling rest on a further run, with no atom moved. All the others leave it out.", "The hull is built from a list of measured and predicted phases of these elements, in the same method. Most of those were relaxed by a learned potential and then loosely by DFT, which in a few left the potential's cell as it was.", "In our tests the cohesive energies of 22 transition metals missed by 0.4 eV per atom on average, and a compound carries its elements' errors in proportion.", "The states at the Fermi level are averaged over about 0.1 eV.", "A label such as Au1 counts that element's sites, in the structure's order.", "The formation energy is relative to fcc Pd (ferromagnetic in r²SCAN, unlike the real metal; the moments lower that metal by about 10 meV per Pd atom), fcc Au and tetragonal In.", "Our list of phases has no other structure of this formula, so none was compared."], "values": {"formation_energy_eV_per_atom": -0.198, "energy_above_hull_meV_per_atom": 4, "cohesive_energy_eV_per_atom": 3.47, "band_gap_eV": 0.0, "states_at_fermi_level_per_eV_per_atom": 0.29, "unenhanced_sommerfeld_coefficient_mJ_per_K2_per_mol_of_atoms": 0.68, "density_g_per_cm3": 15.65, "volume_Å3_per_atom": 17.9, "magnetic_order": "none", "formation_energy_with_spin_orbit_eV_per_atom": -0.199, "band_gap_with_spin_orbit_eV": 0.0, "states_at_fermi_level_with_spin_orbit_per_eV_per_atom": 0.3, "dimensions_of_bonding": 3, "is_polar": false, "nearest_neighbours_Å": {"Pd–In": 2.83, "Au–Au": 2.85}, "neighbours": {"Pd": "4 In at 2.83 Å and 8 Au (2 at 2.91, 4 at 2.98 and 2 at 2.99 Å) [cuboctahedron]", "Au1": "8 Au at 2.86 to 3.03 Å, 1 Pd at 2.91 Å and 3 In (2 at 2.99 and 1 at 3.02 Å) [cuboctahedron]", "Au2": "5 Au (2 at 2.85, 2 at 2.86 and 1 at 2.94 Å), 4 In (1 at 2.86, 1 at 2.96 and 2 at 3.00 Å) and 3 Pd (2 at 2.98 and 1 at 2.99 Å) [cuboctahedron]", "Au3": "9 Au at 2.90 to 3.04 Å and 3 In at 2.92 Å [cuboctahedron]", "In": "2 Pd at 2.83 Å and 10 Au at 2.86 to 3.02 Å [cuboctahedron]"}, "shortest_distances_of_other_pairs_Å": {"In–In": 3.89}, "lowest_mixture_of_other_formulas": [{"formula": "PdAu3In", "space_group": "Cmcm", "share_of_atoms": 0.556, "formation_energy_eV_per_atom": -0.251, "structure_is_from": "Alexandria"}, {"formula": "Au10In3", "space_group": "P6_3/m", "share_of_atoms": 0.413, "formation_energy_eV_per_atom": -0.131, "structure_is_from": "the Materials Project"}, {"formula": "AuIn", "space_group": "Cmcm", "share_of_atoms": 0.032, "formation_energy_eV_per_atom": -0.28, "structure_is_from": "our own calculations"}], "energy_above_that_mixture_meV_per_atom": 4}, "structure": {"cell": {"a": 9.68, "b": 4.105, "c": 8.725, "beta": 111.7}, "sites": [["Pd", "2a", 0, 0, 0], ["Au", "4i", 0.0052, 0, 0.669], ["Au", "4i", 0.3318, 0, 0.1088], ["Au", "4i", 0.3315, 0, 0.446], ["In", "4i", 0.3401, 0, 0.784]], "relaxed_in": "r²SCAN", "before_relaxation": {"source": "a calculated one from the Alexandria database", "space_group": "C2/m", "cell": {"a": 9.746, "b": 4.158, "c": 8.85, "beta": 112.22}, "sites": [["Pd", "2a", 0, 0, 0], ["Au", "4i", 0.0063, 0, 0.669], ["Au", "4i", 0.3318, 0, 0.1083], ["Au", "4i", 0.3317, 0, 0.4465], ["In", "4i", 0.3406, 0, 0.784]]}}, "notes_on_the_results": {"notes": ["The relaxed crystal is itself among the listed phases, one from Alexandria.", "No lower state came from starting with parallel spins."]}, "run_times": {"relaxation_and_ground_state": ["The learned potential PET-MAD, first guess at the structure, which DFT may not use (9 atoms): 12 s on 4 vCPUs (AMD EPYC).", "r²SCAN single point, 2 runs (9 atoms): 15 s (64 k-points, spin-polarised) and 22 s (240 k-points, light settings) on 4 vCPUs (Intel Xeon).", "r²SCAN single point, 3 runs (9 atoms): from 5 s (240 k-points, spin-polarised, light settings) to 25 s (576 k-points) on 16 vCPUs, summing to 41 s.", "r²SCAN relaxation, 2 runs (9 atoms): 14 s (240 k-points, 12 steps) and 36 s (576 k-points, 8 steps) on 16 vCPUs.", "r²SCAN single point with band energies (9 atoms, 288 k-points, bands at 432 k-points): 11 s on 16 vCPUs (AMD EPYC).", "r²SCAN single point with density of states (9 atoms, 144 k-points, 1,152-point k-mesh for the density of states): 27 s on 16 vCPUs (Intel Xeon).", "r²SCAN+SOC single point with density of states (9 atoms, 144 k-points, 1,152-point k-mesh for the density of states): 61 s on 16 vCPUs (Intel Xeon).", "Together these used 54 vCPU-minutes."]}}